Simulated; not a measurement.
{"formula": "K2ZrTeO6", "space_group": "Fm-3m", "property": "spin–orbit splittings at the band edges", "method": {"name": "r²SCAN with spin–orbit coupling", "program": "dft", "known_error": "In our tests on 11 semiconductors with no atom heavier than tellurium, r²SCAN's split-off energies were typically 5% under the measured ones (in Carrier and Wei, arXiv:cond-mat/0403409), while its gaps are usually too narrow, and its spin splittings have had only one test against measurement (Sakano et al., arXiv:1205.3005)."}, "notes": ["The bands, and so the gap, were made self-consistent with spin–orbit coupling, with no atom moved.", "The crystal has an inversion, which with time reversal keeps every level twofold, so no band's spins are split.", "The remaining notes are on the crystal's structure and ground state.", "The gap in r²SCAN is typically 20 to 30% too narrow, by our tests."], "structure": {"cell": {"a": 8.041}, "sites": [["K", "8c", 0.25, 0.25, 0.25], ["Zr", "4a", 0, 0, 0], ["Te", "4b", 0.5, 0.5, 0.5], ["O", "24e", 0.2603, 0, 0]], "relaxed_in": "r²SCAN", "starting_structure": "a calculated one from the Open Quantum Materials Database"}, "values": {"r²SCAN_gap_without_the_coupling_eV": 3.06, "r²SCAN_gap_with_the_coupling_eV": 3.06, "valence_top_at": "Γ", "conduction_bottom_at": "X", "valence_split_off_energy_eV": 0.019, "valence_spin_splitting_meV": 0, "valence_spin_splitting_coefficient_α_eV_Å": 0, "conduction_spin_splitting_meV": 0, "conduction_spin_splitting_coefficient_α_eV_Å": 0}, "ground_state": {"method": "r²SCAN", "program": "dft", "energy_above_hull_meV_per_atom": 0, "magnetic_order": "none"}, "notes_on_the_results": {"notes": ["Without the coupling, the valence edge at Γ is a threefold level. With it, the edge there is fourfold, counting spins, and a twofold level lies 19 meV lower, which is the split-off energy.", "Without the coupling, the conduction edge isn't a threefold level that lies clear of the other bands, so it gets no split-off energy."]}, "run_times": {"this_property": ["r²SCAN+SOC single point with band energies (10 atoms, 4×4×4 k-mesh, with a search for the band edges over many further k-points): 6 s on 16 vCPUs (Intel Xeon)."]}}